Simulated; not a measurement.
{"formula": "Cs2Au2VTe4", "space_group": "C222", "property": "relaxed structure and formation energy", "method": {"name": "r²SCAN+rVV10", "program": "dft"}, "notes": ["A learned potential took the relaxation's first steps, and DFT finished it. No distortion of lower symmetry was looked for, except any that an order of spins or orbitals brings, so the crystal may be unstable against one.", "The values with spin–orbit coupling rest on a further run, with no atom moved and the spins started along c. All the others leave it out.", "The hull is built from a list of measured and predicted phases of these elements, in the same method. Most of those were relaxed by a learned potential and then loosely by DFT, which in a few left the potential's cell as it was.", "In our tests the cohesive energies of 22 transition metals missed by 0.4 eV per atom on average, and a compound carries its elements' errors in proportion.", "The states at the Fermi level are averaged over about 0.1 eV.", "A label such as Au1 counts that element's sites, in the structure's order.", "The formation energy is relative to bcc Cs, fcc Au, bcc V and trigonal Te.", "Our list of phases has no other structure of this formula, so none was compared.", "r²SCAN+rVV10 can give a metal moments that are too large, or that the real one lacks, and can choose the wrong order."], "caution": "Some of these results are doubtful; see the notes after them.", "values": {"formation_energy_eV_per_atom": -0.641, "energy_above_hull_meV_per_atom": 69, "cohesive_energy_eV_per_atom": 3.32, "band_gap_eV": 0.0, "states_at_fermi_level_per_eV_per_atom": 0.3, "unenhanced_sommerfeld_coefficient_mJ_per_K2_per_mol_of_atoms": 0.71, "density_g_per_cm3": 6.62, "volume_Å3_per_atom": 34.01, "magnetic_order": "ferromagnetic", "kind_of_order_is_decided_in_this_method": false, "net_moment_μB_per_formula_unit": 1.0, "formation_energy_with_spin_orbit_eV_per_atom": -0.634, "band_gap_with_spin_orbit_eV": 0.0, "states_at_fermi_level_with_spin_orbit_per_eV_per_atom": 0.31, "dimensions_of_bonding": 3, "is_polar": false, "nearest_neighbours_Å": {"V–Te": 2.61, "Au–Te": 2.74, "Cs–Te": 3.81}, "neighbours": {"Cs": "8 Te at 3.81 to 3.98 Å [CsTe₈ cube]", "Au1": "4 Te at 2.74 Å and 2 V at 3.23 Å [AuTe₄ tetrahedron, angles 102 to 114°]", "Au2": "4 Te at 2.75 Å and 2 V at 3.23 Å [AuTe₄ tetrahedron, angles 102 to 113°]", "V": "4 Te at 2.61 Å and 4 Au at 3.23 Å [VTe₄ tetrahedron]", "Te": "1 V at 2.61 Å, 2 Au at 2.74 and 2.75 Å and 4 Cs at 3.81 to 3.98 Å"}, "lowest_mixture_of_other_formulas": [{"formula": "CsAuTe", "space_group": "Pmma", "share_of_atoms": 0.667, "formation_energy_eV_per_atom": -0.791, "structure_is_from": "the Materials Project"}, {"formula": "VTe2", "space_group": "Pa-3", "share_of_atoms": 0.333, "formation_energy_eV_per_atom": -0.547, "structure_is_by_analogy": true}], "energy_above_that_mixture_meV_per_atom": 69}, "structure": {"cell": {"a": 6.469, "b": 14.669, "c": 6.45}, "sites": [["Cs", "4k", 0.25, 0.25, 0.266], ["Au", "2a", 0, 0, 0], ["Au", "2c", 0.5, 0, 0.5], ["V", "2b", 0, 0.5, 0], ["Te", "8l", 0.2341, 0.397, 0.7677]], "relaxed_in": "r²SCAN+rVV10", "before_relaxation": {"source": "a calculated one from the Open Quantum Materials Database", "space_group": "C222", "cell": {"a": 6.596, "b": 14.85, "c": 6.555}, "sites": [["Cs", "4k", 0.25, 0.25, 0.2611], ["Au", "2a", 0, 0, 0], ["Au", "2c", 0.5, 0, 0.5], ["V", "2b", 0, 0.5, 0], ["Te", "8l", 0.23, 0.3981, 0.771]]}}, "notes_on_the_results": {"notes": ["Another state ties with parallel spins, which are shown by convention.", "Through its 4 Te, each Au shares edges with 2 V, and corners with 4 Au (Au–Te–Au 113°). Through its 4 Te, V shares edges with 4 Au. That count leaves out Cs.", "The magnetic order is undecided, since the lowest states are too close to rank with confidence."], "on_the_method": {"known_error": "On compounds with a large volume per atom in our tests, it missed measured formation enthalpies by 0.06 eV per atom and volumes by 1.7% on average. Its competing phases and elements may have used any of our builds. Put on one zero, their energies agreed within 0.13 meV per atom in nine of ten, but about one magnetic run in fifty ended in another state."}}, "run_times": {"relaxation_and_ground_state": ["The learned potential PET-OMat, first guess at the structure, which DFT may not use (9 atoms): 13 s on 4 vCPUs (AMD EPYC).", "r²SCAN+rVV10 single point, 2 runs (9 atoms): 22 s (120 k-points, light settings) and 41 s (36 k-points, spin-polarised) on 4 vCPUs (Intel Xeon).", "r²SCAN+rVV10 single point, 14 runs (spin-polarised): from 12 s (9 atoms, 120 k-points, light settings) to 2.0 min (36 atoms, 64 k-points, light settings) on 16 vCPUs (Intel Xeon), summing to 11 min.", "r²SCAN+rVV10 relaxation, 2 runs (spin-polarised, 5 steps): 36 s (9 atoms, 120 k-points) and 68 s (18 atoms, 36 k-points) on 16 vCPUs (Intel Xeon).", "r²SCAN+rVV10 single point with band energies, 2 runs (9 atoms, 288 k-points, spin-polarised): 31 s (bands at 20 k-points) and 1.8 min (bands at 147 k-points) on 16 vCPUs (Intel Xeon).", "r²SCAN+rVV10 single point with density of states (9 atoms, 90 k-points, 720-point k-mesh for the density of states, spin-polarised): 50 s on 16 vCPUs (Intel Xeon).", "r²SCAN+rVV10+SOC single point with density of states (9 atoms, 90 k-points, 720-point k-mesh for the density of states): 2.6 min on 16 vCPUs (Intel Xeon).", "Together these used 5.0 vCPU-hours."]}}